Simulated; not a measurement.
{"formula": "BaTa(BF4)F6", "space_group": "P2/c", "property": "refractive index and optical absorption", "method": {"name": "r²SCAN by independent particles, moved to HSE06's gap, without excitons, local fields, phonons or spin–orbit coupling", "program": "dft", "known_error": "In our tests on 54 crystals with direct gaps over 1.2 eV, it missed the refractive index measured below the gap by 3% on average, while Abbe numbers were about a quarter too high, and absorption near the edge was often only half the measured."}, "notes": ["The onsets share the error of HSE06's gap. We have no test on such crystals, and in our tests on other compounds of early transition metals HSE06 was usually wider than the measured gap, mostly an edge of absorption, by 0.4 to 1.0 eV.", "Coordinates of k are in the reciprocal axes of the conventional cell.", "The remaining notes are on the crystal's structure and ground state.", "The gap of a halide in r²SCAN is typically 25 to 35% too narrow, by our tests.", "With spin–orbit coupling a gap in r²SCAN is usually too narrow, so it needn't be nearer the real one than the gap without."], "caution": "Some of these results are doubtful; see the notes after them.", "structure": {"cell": {"a": 8.903, "b": 9.073, "c": 10.365, "beta": 91.16}, "sites": [["Ba", "4g", 0.2424, 0.1958, 0.0248], ["Ta", "4g", 0.26, 0.3157, 0.4523], ["B", "2e", 0, 0.9368, 0.25], ["B", "2f", 0.5, 0.948, 0.25], ["F", "4g", 0.0423, 0.0263, 0.1463], ["F", "4g", 0.0469, 0.3088, 0.4763], ["F", "4g", 0.1202, 0.1516, 0.7902], ["F", "4g", 0.2206, 0.3039, 0.2686], ["F", "4g", 0.2519, 0.4737, 0.9334], ["F", "4g", 0.2652, 0.1063, 0.467], ["F", "4g", 0.2943, 0.3458, 0.6283], ["F", "4g", 0.3817, 0.038, 0.2062], ["F", "4g", 0.452, 0.14, 0.8518], ["F", "4g", 0.4708, 0.3141, 0.4198]], "relaxed_in": "r²SCAN", "starting_structure": "a guess, made by putting other elements into another crystal's structure, and relaxing or resizing it with learned potentials"}, "values": {"refractive_index_at_long_wavelengths": 1.43, "electronic_permittivity": 2.04, "refractive_index_at_589_nm": 1.44, "refractive_index_at_589_nm_by_polarisation": {"at 9° from a": 1.43, "at 4° from b": 1.43, "nearly perpendicular to the ab plane": 1.44}, "birefringence_at_long_wavelengths": 0.01, "birefringence_at_589_nm": 0.01, "abbe_number": 83, "onset_of_direct_absorption_at_1_per_μm_eV": 8.34, "onset_above_band_gap_eV": 0.09, "onset_of_direct_absorption_at_10_per_μm_eV": 8.9, "direct_absorption_at_589_nm_per_μm": 0, "efficiency_of_an_ideal_solar_cell_0.5_μm_thick_by_direct_absorption_percent": 0.0}, "ground_state": {"method": "r²SCAN", "program": "dft", "energy_above_hull_meV_per_atom": 0, "magnetic_order": "none"}, "notes_on_the_results": {"notes": ["Every transition is moved up by 1.59 eV, which makes the least direct gap 8.25 eV, as in HSE06. That is also its band gap.", "The transition across r²SCAN's least direct gap, at the zone-boundary point k = (0.5, 0, 0), is weak: its Kane energy 2|p|²/m is 0.02 eV, as a mean over polarisations. Several states lie at each end, and the Kane energy is summed over those at one end. The first transition at that point whose mean Kane energy is 1 eV or more lies 0.90 eV higher.", "Some polarisation reaches 1 per μm at 8.26 eV, and at 8.39 eV all of them do, a spread of 0.13 eV. The first polarisation lies at 23° from a and the last along c, 68° apart. In between, the strongest absorption falls back to 1.3 per μm, at 8.32 eV.", "Up to 15 eV, the mean ε₂, smoothed by 0.1 eV, has peaks of 5.0 at 9.4 eV, 1.2 at 10.1 eV and 2.7 at 13.7 eV.", "Spin–orbit coupling, which is left out, narrows the least direct gap by 0.10 eV, and may move the onsets by as much.", "The remaining notes are on the crystal's structure and ground state.", "The crystal's relaxation began in space group P-1 with 52 atoms in the primitive cell, and ended within 0.03 Å of the higher symmetry of space group P2/c.", "The ground state's band edges weren't searched for again with spin–orbit coupling, so its gap with that may be too wide."]}, "run_times": {"this_property": ["HSE06 single point with band energies (52 atoms, 8 k-points, bands at 6 k-points): 48 s on 32 vCPUs (AMD EPYC).", "r²SCAN single point with independent-particle optics (52 atoms, 24 k-points, 427 bands, k·p interpolation between the k-points): 1.7 min on 16 vCPUs (AMD EPYC).", "r²SCAN single point with independent-particle optics (52 atoms, 24 k-points, 1 k-point for the optics, 165 empty bands): 46 s on 16 vCPUs (AMD EPYC).", "Together these used 66 vCPU-minutes."]}}